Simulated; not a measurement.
{"formula": "CsRbSrF4", "space_group": "I4mm", "property": "band gap", "method": {"name": "HSE06, without phonons or spin–orbit coupling, but for the values that name the coupling", "program": "dft"}, "structure": {"cell": {"a": 4.711, "c": 14.573}, "sites": [["Cs", "2a", 0, 0, 0], ["Rb", "2a", 0, 0, 0.2939], ["Sr", "2a", 0, 0, 0.648], ["F", "2a", 0, 0, 0.4823], ["F", "2a", 0, 0, 0.8106], ["F", "4b", 0, 0.5, 0.1538]], "relaxed_in": "r²SCAN", "starting_structure": "a calculated one from the Alexandria database"}, "values": {"band_gap_eV": 7.54, "gap_type": "direct", "valence_top_at": "Γ", "conduction_bottom_at": "Γ", "least_direct_gap_eV": 7.54, "band_gap_with_spin_orbit_eV": 7.53}, "ground_state": {"method": "r²SCAN", "program": "dft", "energy_above_hull_meV_per_atom": 47, "band_gap_eV": 6.32, "magnetic_order": "none"}, "notes_on_the_results": {"notes": ["The gap with spin–orbit coupling is HSE06's, less the 0.01 eV that the coupling takes from the gap in r²SCAN on this structure."], "on_the_method": {"known_error": "In our tests on 19 halides to which it gave over 6 eV, HSE06 was 2 eV narrower than the measured gap on average."}}, "run_times": {"this_property": ["HSE06 single point with band energies (7 atoms, 32 k-points, bands at 3 k-points): 5 s on 16 vCPUs (AMD EPYC).", "r²SCAN+SOC single point with band energies (7 atoms, 75 k-points, with a search for the band edges over many further k-points): 17 s on 16 vCPUs (Intel Xeon).", "Together these used 5.9 vCPU-minutes.", "Of these, the runs added for a study of the band edges with spin–orbit coupling (methods run: r²SCAN+SOC) used 4.5 vCPU-minutes.", "A calculation may also rest on runs that weren't added for it."]}}